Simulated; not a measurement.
{"formula": "Sr4Cu6F19", "space_group": "I23", "property": "relaxed structure and formation energy", "method": {"name": "r²SCAN+U (U = 3 eV on Cu)", "program": "dft", "known_error": "On oxides, oxysalts and halides of mono- and divalent Cu in our tests, each left out of the fit of its elements' energies, it missed measured formation enthalpies by 0.02 eV per atom on average. Its competing phases and elements may have used any of our builds. Put on one zero, their energies agreed within 0.13 meV per atom in nine of ten, but about one magnetic run in fifty ended in another state."}, "notes": ["A learned potential took the relaxation's first steps, and DFT finished it. No distortion of lower symmetry was looked for, except any that an order of spins or orbitals brings, so the crystal may be unstable against one.", "The hull is built from a list of measured and predicted phases of these elements, in the same method. Most of those were relaxed by a learned potential and then loosely by DFT, which in a few left the potential's cell as it was.", "The energies of the metals with a U, and of O₂, F₂ and Cl₂, each have a shift that is fitted to measured formation enthalpies.", "The states at the Fermi level are averaged over about 0.1 eV.", "A label such as F1 counts that element's sites, in the structure's order.", "The formation energy is relative to fcc Sr (ferromagnetic in r²SCAN, unlike the real metal; the moments lower that metal by about 8 meV per Sr atom), Cu's fitted energy and F₂'s fitted energy.", "Our list of phases has no other structure of this formula, so none was compared.", "r²SCAN+U can choose the wrong magnetic order, or give one to a crystal that really has none."], "caution": "Some of these results are doubtful; see the notes after them.", "values": {"formation_energy_eV_per_atom": -2.802, "energy_above_hull_meV_per_atom": 40, "band_gap_eV": 0.0, "states_at_fermi_level_per_eV_per_atom": 0.27, "unenhanced_sommerfeld_coefficient_mJ_per_K2_per_mol_of_atoms": 0.64, "density_g_per_cm3": 4.91, "volume_Å3_per_atom": 12.74, "magnetic_order": "ferromagnetic", "kind_of_order_is_decided_in_this_method": true, "net_moment_μB_per_formula_unit": 5.0, "dimensions_of_bonding": 3, "is_polar": false, "nearest_neighbours_Å": {"Cu–F": 1.91, "Sr–F": 2.53}, "neighbours": {"Sr": "10 F at 2.53 to 2.66 Å", "Cu": "6 F (2 at 1.91, 2 at 2.09 and 2 at 2.16 Å) [CuF₆ octahedron, uneven bonds, angles 80 to 114°]", "F1": "4 Sr at 2.53 Å", "F2": "2 Cu at 2.16 Å (91° apart) and 2 Sr at 2.58 Å", "F3": "2 Cu at 1.91 and 2.09 Å (114° apart) and 2 Sr at 2.63 and 2.66 Å"}, "shortest_distances_of_other_pairs_Å": {"Cu–Cu": 3.07, "Sr–Cu": 3.39}, "lowest_mixture_of_other_formulas": [{"formula": "SrCuF4", "space_group": "I4/mcm", "share_of_atoms": 0.828, "formation_energy_eV_per_atom": -3.081, "structure_is_from": "the Materials Project"}, {"formula": "CuF2", "space_group": "P2_1/c", "share_of_atoms": 0.155, "formation_energy_eV_per_atom": -1.878, "structure_is_from": "the Materials Project"}, {"formula": "Cu", "share_of_atoms": 0.017}], "energy_above_that_mixture_meV_per_atom": 40}, "structure": {"cell": {"a": 9.041}, "sites": [["Sr", "8c", 0.1614, 0.1614, 0.1614], ["Cu", "12e", 0.1698, 0.5, 0], ["F", "2a", 0, 0, 0], ["F", "12d", 0.3321, 0, 0], ["F", "24f", 0.0515, 0.2956, 0.6865]], "relaxed_in": "r²SCAN+U (U = 3 eV on Cu)", "before_relaxation": {"source": "a calculated one from the Alexandria database", "space_group": "I23", "cell": {"a": 9.182}, "sites": [["Sr", "8c", 0.1607, 0.1607, 0.1607], ["Cu", "12e", 0.167, 0.5, 0], ["F", "2a", 0, 0, 0], ["F", "12d", 0.3265, 0, 0], ["F", "24f", 0.0515, 0.2968, 0.6832]]}}, "notes_on_the_results": {"notes": ["Through its 10 F, Sr shares faces with 3 Cu, edges with 3 Sr and 3 Cu, and corners with 6 Sr and 3 Cu. Through its 6 F, Cu shares faces with 2 Sr, edges with 2 Sr and 1 Cu, and corners with 2 Sr and 4 Cu (Cu–F–Cu 114°).", "The lowest calculated mixture of competing phases rests on the fitted energy of Cu, with which that metal's compounds are usually off by 0.1 eV for each of its atoms, and seldom by over 0.3. Alloys and other metal-rich compounds of Cu are left out in r²SCAN+U, and one of them might lower the mixture.", "Occupations of the d shells' natural orbitals, out of 1 for each spin, with U = 3 eV on Cu: Cu, majority 1.00 × 4, 0.99 and minority 1.00 × 4, 0.33.", "The electrons with a U may settle in several states, and this is the lowest that a search found in this cell.", "Its Fermi level lies about 0.2 eV above a gap of about 2.2 eV, with 1 electron between them for every 29 atoms. A functional without exact exchange, or a high symmetry, can spread out a carrier that the real crystal traps.", "The crystal comes out as a metal with its U, which suits insulators: a U favours moments, and an order of charges or orbitals that would open a gap can be missed."]}, "run_times": {"relaxation_and_ground_state": ["The learned potential PET-MAD, first guess at the structure, which DFT may not use (29 atoms): 11 s on 4 vCPUs (AMD EPYC).", "r²SCAN+U single point, 5 runs (29 atoms): from 23 s (3×3×3 k-mesh, spin-polarised, light settings) to 47 s (3×3×3 k-mesh, spin-polarised) on 4 vCPUs (Intel Xeon), summing to 3.0 min.", "r²SCAN+U single point, 14 runs (spin-polarised): from 17 s (29 atoms, 5×5×5 k-mesh, light settings) to 12 min (116 atoms, 64 k-points) on 16 vCPUs (Intel Xeon), summing to 36 min.", "r²SCAN+U search for the lowest filling of the orbitals, 2 runs (29 atoms, 2×2×2 k-mesh, spin-polarised, light settings): 43 s to 4.3 min each on 4 vCPUs (Intel Xeon).", "r²SCAN+U relaxation, 2 runs (spin-polarised, 6 steps): 50 s (29 atoms, 5×5×5 k-mesh) and 8.3 min (58 atoms, 128 k-points) on 16 vCPUs (Intel Xeon).", "r²SCAN+U single point with band energies, 2 runs (29 atoms, 256 k-points, spin-polarised): 1.8 min (bands at 33 k-points) and 2.6 min (bands at 59 k-points) on 16 vCPUs (Intel Xeon).", "Together these used 14 vCPU-hours."]}}